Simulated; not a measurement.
{"formula": "In2HfF6", "space_group": "P-3m1", "property": "electric field gradients and quadrupole couplings", "method": {"name": "r²SCAN+rVV10", "program": "dft", "known_error": "In our tests on 74 crystals, 83 quadrupole couplings of various elements lay typically 10% from the measured ones, and within 25% four times in five, though small ones can be far off."}, "notes": ["The gradients are for atoms at rest. Vzz is the tensor's principal value of largest size. A coupling is the size of eQVzz/h, for the isotope's tabulated quadrupole moment Q (Stone, IAEA, INDC(NDS)-0833, 2021).", "Spin–orbit coupling is left out, which can move the gradients at and beside In and Hf. In our tests it moved some heavy elements' by next to nothing, and Bi's in Bi₂Se₃ by over half."], "caution": "The crystal's structure or ground state is in some doubt; see the notes after the results.", "structure": {"cell": {"a": 5.722, "c": 6.369}, "sites": [["In", "2d", "1/3", "2/3", 0.4284], ["Hf", "1a", 0, 0, 0], ["F", "6i", 0.1637, 0.8363, 0.1833]], "relaxed_in": "r²SCAN+rVV10", "starting_structure": "a calculated one, made by putting other elements into a structure from the Materials Project or the Crystallography Open Database and relaxing it with the learned potential PET-OMat"}, "values": {"sites": {"In": {"Vzz_1e21_V_per_m2": -9.23, "asymmetry": 0.0, "Vzz_axis": "along c", "isotope": "115In", "quadrupole_coupling_size_MHz": 172, "highest_NQR_line_MHz": 28.7}, "Hf": {"Vzz_1e21_V_per_m2": -3.04, "asymmetry": 0.0, "isotope": "177Hf", "quadrupole_coupling_size_MHz": 247, "highest_NQR_line_MHz": 53.0}, "F": {"Vzz_1e21_V_per_m2": 6.4, "asymmetry": 0.01}}}, "ground_state": {"method": "r²SCAN+rVV10", "program": "dft", "energy_above_hull_meV_per_atom": 66, "magnetic_order": "none"}, "notes_on_the_results": {"notes": ["By Löwdin's projections, In's p orbital along the axis of Vzz holds 0.33 electrons, and the two across it 0.29 each on average. These counts move charge from anions to cations, so they compare only between sites with like neighbours, and to about 0.03 electron. In our tests an imbalance of under 0.2 electron followed the gradient poorly.", "The remaining notes are on the crystal's structure and ground state.", "At its size, the gap in r²SCAN+rVV10 is typically 20 to 40% too narrow, by our tests, and can be under half the real one."]}, "run_times": {"this_property": ["r²SCAN+rVV10 single point with electric field gradients (9 atoms, 288 k-points): 12 s on 4 vCPUs (AMD EPYC).", "r²SCAN+rVV10 single point (9 atoms, 288 k-points): 16 s on 4 vCPUs (AMD EPYC).", "Together these used 1.9 vCPU-minutes."]}}